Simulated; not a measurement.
{"formula": "Cr5FeIr6", "space_group": "Immm", "property": "Bader charges", "method": {"name": "r²SCAN, with Bader's analysis of the density", "program": "our DFT code", "known_error": "In our tests on over 100 crystals, our DFT code's and VASP's mean charges of an element differed by 0.01 e in the median, and by about 0.3 e at most, in perchlorates, where our DFT code's match a calculation with all the electrons."}, "notes": ["A Bader charge is not an oxidation state: in a salt it's usually smaller, and in an alloy it also counts how the atoms share the space.", "Our own script averages the atoms' charges, and gives any maximum of the density on a bond between two like atoms of a non-metal or metalloid to those atoms.", "Electrons between the atoms, as in an electride, count as an atom's unless the density has a maximum there.", "The values leave out spin–orbit coupling.", "The remaining notes are on the crystal's structure and ground state.", "r²SCAN can give a metal moments that are too large, or that the real one lacks, and can choose the wrong order.", "r²SCAN's large moments on Cr made several metals' volumes over 5% too large in our tests."], "structure": {"cell": {"a": 3.83, "b": 7.341, "c": 11.519}, "sites": [["Cr", "2a", 0, 0, 0], ["Cr", "4i", 0, 0, 0.3295], ["Cr", "4j", 0.5, 0, 0.1637], ["Fe", "2d", 0.5, 0, 0.5], ["Ir", "4h", 0, 0.2441, 0.5], ["Ir", "8l", 0, 0.2532, 0.1656]], "relaxed_in": "r²SCAN", "starting_structure": "a calculated one from the Alexandria database"}, "values": {"mean_charges_e": {"Cr": 0.96, "Fe": 0.64, "Ir": -0.91}, "mean_basin_volumes_Å3": {"Cr": 9.4, "Fe": 9.8, "Ir": 17.5}}, "ground_state": {"method": "r²SCAN", "program": "our DFT code", "energy_above_hull_meV_per_atom": 0, "magnetic_order": "antiferromagnetic"}, "run_times": {"this_property": ["Our DFT code, r²SCAN single point with Bader charges (24 atoms, 270 k-points, spin-polarised): 68 s on 16 vCPUs (AMD EPYC)."]}}